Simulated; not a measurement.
{"formula": "Li2TcF7", "space_group": "C2/c", "property": "band gap", "method": {"name": "HSE06, without phonons or spin–orbit coupling", "program": "dft", "known_error": "In our one test on a magnet of a 4d or 5d metal HSE06's gap was about 2 eV wider than the measured one, and in 44 magnetic insulators of 3d metals it missed by 0.7 eV on average."}, "notes": ["Whether the gap is direct is judged in the zone of the magnetic cell, which is twice as large as the crystal's primitive cell and folds its bands.", "Excitations within a partly filled d shell can absorb light far below this gap.", "The remaining notes are on the crystal's structure and ground state.", "r²SCAN can choose the wrong magnetic order, or give one to a crystal that really has none."], "values": {"band_gap_eV": 3.8, "gap_type": "indirect, but nearly direct", "least_direct_gap_eV": 3.82}, "structure": {"cell": {"a": 9.247, "b": 6.208, "c": 9.269, "beta": 114.57}, "sites": [["Li", "8f", 0.0804, 0.2037, 0.1152], ["Tc", "4e", 0, 0.6865, 0.25], ["F", "4e", 0, 0.3683, 0.25], ["F", "8f", 0.0318, 0.0596, 0.8838], ["F", "8f", 0.1078, 0.404, 0.9658], ["F", "8f", 0.2047, 0.3221, 0.744]], "relaxed_in": "r²SCAN", "starting_structure": "a calculated one from the Alexandria database"}, "ground_state": {"method": "r²SCAN", "program": "dft", "energy_above_hull_meV_per_atom": 29, "band_gap_eV": 2.19, "magnetic_order": "antiferromagnetic"}, "run_times": {"this_property": ["HSE06 single point with band energies (40 atoms, 18 k-points, bands at 6 k-points, spin-polarised): 90 s on 16 vCPUs (Intel Xeon)."]}}